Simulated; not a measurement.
{"series": "A molecule breaks one of a surface atom's bonds (the etchant: H₂O; the proton's relay: none; the surface: amorphous Si₂N₂O with 1.7 NH₂, 3.4 OH and 3.4 NH per nm²; the site: 2; the bond: to *O (a back bond); the atom's bonds to the solid: 3)", "what_changes": "the atom's end groups", "about": "These values are gathered from the members' own records, and the series may have further members that aren't given here. A pair of members is compared in the methods that have both. The methods disagree on it if two put it in opposite orders, each by more than any stated margin, and it's otherwise too close to tell if one is within that margin. Signs are counted likewise. A percentage is null where the mean size is within the margin. Agreement between methods doesn't show that they're right.", "quantities": [{"quantity": "the barrier from the lowest earlier minimum on the surface to the saddle, in eV", "methods_and_checks": ["Plane-wave PAW DFT on slabs in VASP 6.6.1, with no zero-point terms. A learned potential proposed the structures, r²SCAN+rVV10 converged them, and any other method is a single point on those. Where 17 saddles from the same search were set against experiments, mostly for small molecules on silicon and metals, r²SCAN+rVV10's energy from the gas was off by 0.38 eV on average (70% of their mean size), and too low in 16. Against seven measured activation energies of eliminations from silanes, halodisilanes and germanes in the gas, r²SCAN+rVV10 with zero-point terms was off by 0.18 eV on average (8%), and missed our mark on the changes between like reactions (0.28 eV off, or about 100% of their mean size). On those molecules ωB97M-V (7%) and CCSD(T) (5%) met our marks. The highest step of one atom's removal didn't predict the measured activation energies of eight whole etches of Si and SiO₂, and missed our mark. Three of those, all by halogens or their atoms, had a stage for which no path to a stable product was found, and the other five were off by 0.8 eV on average (about 80%). These checks, and any counts of repeated searches, are from calculations in our DFT code, another code. The quickest 26 of 28 steps that were searched afresh in both codes had the same sort of outcome, though in one a search found only a part of the path. Their r²SCAN+rVV10 barriers and other energies differed by a mean 0.018 eV (under 2%), and by at most 0.05 eV but for two reaction energies (0.13 and 0.28 eV), whose searches probably found different products. The other 2 weren't compared. RPBE has no dispersion term, so can put a state that dispersion binds, as it does a large adsorbed molecule, far too high. The methods' agreement is therefore also counted without it."], "members": [{"member": "(NH₂)", "note": "Its own record lists a doubt.", "r²SCAN+rVV10": 1.53, "HSE06-D3(BJ)": 1.64, "rev-vdW-DF2": 1.5, "RPBE": 1.65}, {"member": "(OH)", "note": "Its own record lists a doubt.", "r²SCAN+rVV10": 1.69, "HSE06-D3(BJ)": 1.78, "rev-vdW-DF2": 1.64, "RPBE": 1.76}, {"member": "F", "note": "Its own record lists a doubt.", "r²SCAN+rVV10": 1.55, "HSE06-D3(BJ)": 1.65, "rev-vdW-DF2": 1.5, "RPBE": 1.67}], "agreement": {"margin": 0.03, "all methods but RPBE": {"on_each_member's_sign": {"agree": 3, "disagree": 0}, "on_each_pair's_order": {"agree": 2, "disagree": 0, "too_close_to_tell": 1}}, "all methods": {"on_each_member's_sign": {"agree": 3, "disagree": 0}, "on_each_pair's_order": {"agree": 2, "disagree": 0, "too_close_to_tell": 1}}, "HSE06-D3(BJ) against r²SCAN+rVV10": {"on_each_member's_sign": {"agree": 3, "disagree": 0}, "on_each_pair's_order": {"agree": 2, "disagree": 0, "too_close_to_tell": 1}, "mean_difference": 0.1, "mean_absolute_difference_as_percent_of_the_mean_size": 6.3, "mean_absolute_difference_in_changes_between_members_as_percent_of_their_mean_size": 12.5}, "rev-vdW-DF2 against r²SCAN+rVV10": {"on_each_member's_sign": {"agree": 3, "disagree": 0}, "on_each_pair's_order": {"agree": 2, "disagree": 0, "too_close_to_tell": 1}, "mean_difference": -0.0433, "mean_absolute_difference_as_percent_of_the_mean_size": 2.7, "mean_absolute_difference_in_changes_between_members_as_percent_of_their_mean_size": 12.5}, "RPBE against r²SCAN+rVV10": {"on_each_member's_sign": {"agree": 3, "disagree": 0}, "on_each_pair's_order": {"agree": 2, "disagree": 0, "too_close_to_tell": 1}, "mean_difference": 0.103, "mean_absolute_difference_as_percent_of_the_mean_size": 6.5, "mean_absolute_difference_in_changes_between_members_as_percent_of_their_mean_size": 31.2}}}, {"quantity": "the largest rise on the whole way from the reactants to the products, any desorption included, in eV", "methods_and_checks": ["Plane-wave PAW DFT on slabs in VASP 6.6.1, with no zero-point terms. A learned potential proposed the structures, r²SCAN+rVV10 converged them, and any other method is a single point on those. Where 17 saddles from the same search were set against experiments, mostly for small molecules on silicon and metals, r²SCAN+rVV10's energy from the gas was off by 0.38 eV on average (70% of their mean size), and too low in 16. Against seven measured activation energies of eliminations from silanes, halodisilanes and germanes in the gas, r²SCAN+rVV10 with zero-point terms was off by 0.18 eV on average (8%), and missed our mark on the changes between like reactions (0.28 eV off, or about 100% of their mean size). On those molecules ωB97M-V (7%) and CCSD(T) (5%) met our marks. The highest step of one atom's removal didn't predict the measured activation energies of eight whole etches of Si and SiO₂, and missed our mark. Three of those, all by halogens or their atoms, had a stage for which no path to a stable product was found, and the other five were off by 0.8 eV on average (about 80%). These checks, and any counts of repeated searches, are from calculations in our DFT code, another code. The quickest 26 of 28 steps that were searched afresh in both codes had the same sort of outcome, though in one a search found only a part of the path. Their r²SCAN+rVV10 barriers and other energies differed by a mean 0.018 eV (under 2%), and by at most 0.05 eV but for two reaction energies (0.13 and 0.28 eV), whose searches probably found different products. The other 2 weren't compared. RPBE has no dispersion term, so can put a state that dispersion binds, as it does a large adsorbed molecule, far too high. The methods' agreement is therefore also counted without it."], "members": [{"member": "(NH₂)", "note": "Its own record lists a doubt.", "r²SCAN+rVV10": 1.53, "HSE06-D3(BJ)": 1.64, "rev-vdW-DF2": 1.5, "RPBE": 1.65}, {"member": "(OH)", "note": "Its own record lists a doubt.", "r²SCAN+rVV10": 1.69, "HSE06-D3(BJ)": 1.78, "rev-vdW-DF2": 1.64, "RPBE": 1.76}, {"member": "F", "note": "Its own record lists a doubt.", "r²SCAN+rVV10": 1.55, "HSE06-D3(BJ)": 1.65, "rev-vdW-DF2": 1.5, "RPBE": 1.67}], "agreement": {"margin": 0.03, "all methods but RPBE": {"on_each_member's_sign": {"agree": 3, "disagree": 0}, "on_each_pair's_order": {"agree": 2, "disagree": 0, "too_close_to_tell": 1}}, "all methods": {"on_each_member's_sign": {"agree": 3, "disagree": 0}, "on_each_pair's_order": {"agree": 2, "disagree": 0, "too_close_to_tell": 1}}, "HSE06-D3(BJ) against r²SCAN+rVV10": {"on_each_member's_sign": {"agree": 3, "disagree": 0}, "on_each_pair's_order": {"agree": 2, "disagree": 0, "too_close_to_tell": 1}, "mean_difference": 0.1, "mean_absolute_difference_as_percent_of_the_mean_size": 6.3, "mean_absolute_difference_in_changes_between_members_as_percent_of_their_mean_size": 12.5}, "rev-vdW-DF2 against r²SCAN+rVV10": {"on_each_member's_sign": {"agree": 3, "disagree": 0}, "on_each_pair's_order": {"agree": 2, "disagree": 0, "too_close_to_tell": 1}, "mean_difference": -0.0433, "mean_absolute_difference_as_percent_of_the_mean_size": 2.7, "mean_absolute_difference_in_changes_between_members_as_percent_of_their_mean_size": 12.5}, "RPBE against r²SCAN+rVV10": {"on_each_member's_sign": {"agree": 3, "disagree": 0}, "on_each_pair's_order": {"agree": 2, "disagree": 0, "too_close_to_tell": 1}, "mean_difference": 0.103, "mean_absolute_difference_as_percent_of_the_mean_size": 6.5, "mean_absolute_difference_in_changes_between_members_as_percent_of_their_mean_size": 31.2}}}, {"quantity": "the saddle's energy from the gas, in eV", "methods_and_checks": ["Plane-wave PAW DFT on slabs in VASP 6.6.1, with no zero-point terms. A learned potential proposed the structures, r²SCAN+rVV10 converged them, and any other method is a single point on those. Where 17 saddles from the same search were set against experiments, mostly for small molecules on silicon and metals, r²SCAN+rVV10's energy from the gas was off by 0.38 eV on average (70% of their mean size), and too low in 16. Against seven measured activation energies of eliminations from silanes, halodisilanes and germanes in the gas, r²SCAN+rVV10 with zero-point terms was off by 0.18 eV on average (8%), and missed our mark on the changes between like reactions (0.28 eV off, or about 100% of their mean size). On those molecules ωB97M-V (7%) and CCSD(T) (5%) met our marks. The highest step of one atom's removal didn't predict the measured activation energies of eight whole etches of Si and SiO₂, and missed our mark. Three of those, all by halogens or their atoms, had a stage for which no path to a stable product was found, and the other five were off by 0.8 eV on average (about 80%). These checks, and any counts of repeated searches, are from calculations in our DFT code, another code. The quickest 26 of 28 steps that were searched afresh in both codes had the same sort of outcome, though in one a search found only a part of the path. Their r²SCAN+rVV10 barriers and other energies differed by a mean 0.018 eV (under 2%), and by at most 0.05 eV but for two reaction energies (0.13 and 0.28 eV), whose searches probably found different products. The other 2 weren't compared. RPBE has no dispersion term, so can put a state that dispersion binds, as it does a large adsorbed molecule, far too high. The methods' agreement is therefore also counted without it."], "members": [{"member": "(NH₂)", "note": "Its own record lists a doubt.", "r²SCAN+rVV10": 0.62, "HSE06-D3(BJ)": 0.77, "rev-vdW-DF2": 0.65, "RPBE": 1.34}, {"member": "(OH)", "note": "Its own record lists a doubt.", "r²SCAN+rVV10": 0.68, "HSE06-D3(BJ)": 0.83, "rev-vdW-DF2": 0.7, "RPBE": 1.33}, {"member": "F", "note": "Its own record lists a doubt.", "r²SCAN+rVV10": 0.71, "HSE06-D3(BJ)": 0.83, "rev-vdW-DF2": 0.7, "RPBE": 1.23}], "agreement": {"margin": 0.03, "all methods but RPBE": {"on_each_member's_sign": {"agree": 3, "disagree": 0}, "on_each_pair's_order": {"agree": 2, "disagree": 0, "too_close_to_tell": 1}}, "all methods": {"on_each_member's_sign": {"agree": 3, "disagree": 0}, "on_each_pair's_order": {"agree": 0, "disagree": 1, "too_close_to_tell": 2}}, "HSE06-D3(BJ) against r²SCAN+rVV10": {"on_each_member's_sign": {"agree": 3, "disagree": 0}, "on_each_pair's_order": {"agree": 2, "disagree": 0, "too_close_to_tell": 1}, "mean_difference": 0.14, "mean_absolute_difference_as_percent_of_the_mean_size": 20.9, "mean_absolute_difference_in_changes_between_members_as_percent_of_their_mean_size": 33.3}, "rev-vdW-DF2 against r²SCAN+rVV10": {"on_each_member's_sign": {"agree": 3, "disagree": 0}, "on_each_pair's_order": {"agree": 2, "disagree": 0, "too_close_to_tell": 1}, "mean_difference": 0.0133, "mean_absolute_difference_as_percent_of_the_mean_size": 3.0, "mean_absolute_difference_in_changes_between_members_as_percent_of_their_mean_size": 44.4}, "RPBE against r²SCAN+rVV10": {"on_each_member's_sign": {"agree": 3, "disagree": 0}, "on_each_pair's_order": {"agree": 0, "disagree": 1, "too_close_to_tell": 2}, "mean_difference": 0.63, "mean_absolute_difference_as_percent_of_the_mean_size": 94.0, "mean_absolute_difference_in_changes_between_members_as_percent_of_their_mean_size": 222.2}}}, {"quantity": "the adsorption energy, in eV", "methods_and_checks": ["Plane-wave PAW DFT on slabs in VASP 6.6.1, with no zero-point terms. A learned potential proposed the structures, r²SCAN+rVV10 converged them, and any other method is a single point on those. Where 17 saddles from the same search were set against experiments, mostly for small molecules on silicon and metals, r²SCAN+rVV10's energy from the gas was off by 0.38 eV on average (70% of their mean size), and too low in 16. Against seven measured activation energies of eliminations from silanes, halodisilanes and germanes in the gas, r²SCAN+rVV10 with zero-point terms was off by 0.18 eV on average (8%), and missed our mark on the changes between like reactions (0.28 eV off, or about 100% of their mean size). On those molecules ωB97M-V (7%) and CCSD(T) (5%) met our marks. The highest step of one atom's removal didn't predict the measured activation energies of eight whole etches of Si and SiO₂, and missed our mark. Three of those, all by halogens or their atoms, had a stage for which no path to a stable product was found, and the other five were off by 0.8 eV on average (about 80%). These checks, and any counts of repeated searches, are from calculations in our DFT code, another code. The quickest 26 of 28 steps that were searched afresh in both codes had the same sort of outcome, though in one a search found only a part of the path. Their r²SCAN+rVV10 barriers and other energies differed by a mean 0.018 eV (under 2%), and by at most 0.05 eV but for two reaction energies (0.13 and 0.28 eV), whose searches probably found different products. The other 2 weren't compared. RPBE has no dispersion term, so can put a state that dispersion binds, as it does a large adsorbed molecule, far too high. The methods' agreement is therefore also counted without it."], "members": [{"member": "(NH₂)", "note": "Its own record lists a doubt.", "r²SCAN+rVV10": -0.92, "HSE06-D3(BJ)": -0.87, "rev-vdW-DF2": -0.85, "RPBE": -0.3}, {"member": "(OH)", "note": "Its own record lists a doubt.", "r²SCAN+rVV10": -1.01, "HSE06-D3(BJ)": -0.95, "rev-vdW-DF2": -0.95, "RPBE": -0.43}, {"member": "F", "note": "Its own record lists a doubt.", "r²SCAN+rVV10": -0.84, "HSE06-D3(BJ)": -0.81, "rev-vdW-DF2": -0.8, "RPBE": -0.44}], "agreement": {"margin": 0.03, "all methods but RPBE": {"on_each_member's_sign": {"agree": 3, "disagree": 0}, "on_each_pair's_order": {"agree": 3, "disagree": 0}}, "all methods": {"on_each_member's_sign": {"agree": 3, "disagree": 0}, "on_each_pair's_order": {"agree": 1, "disagree": 1, "too_close_to_tell": 1}}, "HSE06-D3(BJ) against r²SCAN+rVV10": {"on_each_member's_sign": {"agree": 3, "disagree": 0}, "on_each_pair's_order": {"agree": 3, "disagree": 0}, "mean_difference": 0.0467, "mean_absolute_difference_as_percent_of_the_mean_size": 5.1, "mean_absolute_difference_in_changes_between_members_as_percent_of_their_mean_size": 17.6}, "rev-vdW-DF2 against r²SCAN+rVV10": {"on_each_member's_sign": {"agree": 3, "disagree": 0}, "on_each_pair's_order": {"agree": 3, "disagree": 0}, "mean_difference": 0.0567, "mean_absolute_difference_as_percent_of_the_mean_size": 6.1, "mean_absolute_difference_in_changes_between_members_as_percent_of_their_mean_size": 17.6}, "RPBE against r²SCAN+rVV10": {"on_each_member's_sign": {"agree": 3, "disagree": 0}, "on_each_pair's_order": {"agree": 1, "disagree": 1, "too_close_to_tell": 1}, "mean_difference": 0.533, "mean_absolute_difference_as_percent_of_the_mean_size": 57.8, "mean_absolute_difference_in_changes_between_members_as_percent_of_their_mean_size": 129.4}}}, {"quantity": "the reaction energy, in eV", "methods_and_checks": ["Plane-wave PAW DFT on slabs in VASP 6.6.1, with no zero-point terms. A learned potential proposed the structures, r²SCAN+rVV10 converged them, and any other method is a single point on those. Where 17 saddles from the same search were set against experiments, mostly for small molecules on silicon and metals, r²SCAN+rVV10's energy from the gas was off by 0.38 eV on average (70% of their mean size), and too low in 16. Against seven measured activation energies of eliminations from silanes, halodisilanes and germanes in the gas, r²SCAN+rVV10 with zero-point terms was off by 0.18 eV on average (8%), and missed our mark on the changes between like reactions (0.28 eV off, or about 100% of their mean size). On those molecules ωB97M-V (7%) and CCSD(T) (5%) met our marks. The highest step of one atom's removal didn't predict the measured activation energies of eight whole etches of Si and SiO₂, and missed our mark. Three of those, all by halogens or their atoms, had a stage for which no path to a stable product was found, and the other five were off by 0.8 eV on average (about 80%). These checks, and any counts of repeated searches, are from calculations in our DFT code, another code. The quickest 26 of 28 steps that were searched afresh in both codes had the same sort of outcome, though in one a search found only a part of the path. Their r²SCAN+rVV10 barriers and other energies differed by a mean 0.018 eV (under 2%), and by at most 0.05 eV but for two reaction energies (0.13 and 0.28 eV), whose searches probably found different products. The other 2 weren't compared. RPBE has no dispersion term, so can put a state that dispersion binds, as it does a large adsorbed molecule, far too high. The methods' agreement is therefore also counted without it."], "members": [{"member": "(NH₂)", "note": "Its own record lists a doubt. It's to the lowest product found, which is at another bond or site than the path. The path's own is +0.21 eV in r²SCAN+rVV10.", "r²SCAN+rVV10": -0.31, "HSE06-D3(BJ)": -0.29, "rev-vdW-DF2": -0.19, "RPBE": 0.3}, {"member": "(OH)", "note": "Its own record lists a doubt. It's to the lowest product found, which is at another bond or site than the path. The path's own is +0.30 eV in r²SCAN+rVV10.", "r²SCAN+rVV10": -0.34, "HSE06-D3(BJ)": -0.32, "rev-vdW-DF2": -0.22, "RPBE": 0.24}, {"member": "F", "note": "Its own record lists a doubt.", "r²SCAN+rVV10": -0.22, "HSE06-D3(BJ)": -0.12, "rev-vdW-DF2": -0.15, "RPBE": 0.3}], "agreement": {"margin": 0.03, "all methods but RPBE": {"on_each_member's_sign": {"agree": 3, "disagree": 0}, "on_each_pair's_order": {"agree": 2, "disagree": 0, "too_close_to_tell": 1}}, "all methods": {"on_each_member's_sign": {"agree": 0, "disagree": 3}, "on_each_pair's_order": {"agree": 1, "disagree": 0, "too_close_to_tell": 2}}, "HSE06-D3(BJ) against r²SCAN+rVV10": {"on_each_member's_sign": {"agree": 3, "disagree": 0}, "on_each_pair's_order": {"agree": 2, "disagree": 0, "too_close_to_tell": 1}, "mean_difference": 0.0467, "mean_absolute_difference_as_percent_of_the_mean_size": 16.1, "mean_absolute_difference_in_changes_between_members_as_percent_of_their_mean_size": 66.7}, "rev-vdW-DF2 against r²SCAN+rVV10": {"on_each_member's_sign": {"agree": 3, "disagree": 0}, "on_each_pair's_order": {"agree": 2, "disagree": 0, "too_close_to_tell": 1}, "mean_difference": 0.103, "mean_absolute_difference_as_percent_of_the_mean_size": 35.6, "mean_absolute_difference_in_changes_between_members_as_percent_of_their_mean_size": 41.7}, "RPBE against r²SCAN+rVV10": {"on_each_member's_sign": {"agree": 0, "disagree": 3}, "on_each_pair's_order": {"agree": 1, "disagree": 0, "too_close_to_tell": 2}, "mean_difference": 0.57, "mean_absolute_difference_as_percent_of_the_mean_size": 196.6, "mean_absolute_difference_in_changes_between_members_as_percent_of_their_mean_size": 75.0}}}]}